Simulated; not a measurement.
{"formula": "MnFeCo14", "space_group": "Cmmm", "property": "electric field gradients and quadrupole couplings", "method": {"name": "r²SCAN", "program": "dft", "known_error": "In our tests on 74 crystals, none a known magnet or with a U, 83 quadrupole couplings lay typically 10% from the measured ones, but small ones can be far off, and in four salts with nearly degenerate d orbitals Fe's Mössbauer splittings were mostly 1.6 to 3 times too large."}, "notes": ["The gradients are for atoms at rest. Vzz is the tensor's principal value of largest size. A coupling is the size of eQVzz/h, for the isotope's tabulated quadrupole moment Q (Stone, IAEA, INDC(NDS)-0833, 2021). A site's number counts its element's sites in the structure's order.", "The gradients are those of the magnetic state, whose order, uneven filling of the orbitals or slight distortion can give a site a gradient or an asymmetry that the structure's symmetry forbids. Where it makes a site's atoms differ, the largest is given. An NQR line leaves out the hyperfine field of that order, which would split it.", "The remaining notes are on the crystal's structure and ground state.", "r²SCAN puts the magnetic metals Cr, Fe and Co too low in energy beside many of their compounds, so one that has been made can seem unstable, most of all where that element is among its competing phases.", "r²SCAN can give a metal moments that are too large, or that the real one lacks, and can choose the wrong order."], "caution": "Some of these results are doubtful; see the notes after them.", "values": {"sites": {"Mn": {"Vzz_1e21_V_per_m2": -0.57, "asymmetry": 0.2, "isotope": "55Mn", "quadrupole_coupling_size_MHz": 4.51, "highest_NQR_line_MHz": 1.34}, "Fe": {"Vzz_1e21_V_per_m2": -1.82, "asymmetry": 0.41}, "Co1": {"Vzz_1e21_V_per_m2": 0.5, "asymmetry": 0.13, "Vzz_axis": "along c", "isotope": "59Co", "quadrupole_coupling_size_MHz": 5.1, "highest_NQR_line_MHz": 1.09}, "Co2": {"Vzz_1e21_V_per_m2": 0.36, "asymmetry": 0.84, "Vzz_axis": "along c", "isotope": "59Co", "quadrupole_coupling_size_MHz": 3.68, "highest_NQR_line_MHz": 0.729}, "Co3": {"Vzz_1e21_V_per_m2": -2.57, "asymmetry": 0.85, "Vzz_axis": "at 14° to its shortest bond (to Mn)", "isotope": "59Co", "quadrupole_coupling_size_MHz": 26.1, "highest_NQR_line_MHz": 5.16}, "Co4": {"Vzz_1e21_V_per_m2": -0.41, "asymmetry": 0.13, "Vzz_axis": "towards a neighbouring Co", "isotope": "59Co", "quadrupole_coupling_size_MHz": 4.19, "highest_NQR_line_MHz": 0.896}, "Co5": {"Vzz_1e21_V_per_m2": -0.6, "asymmetry": 0.58, "Vzz_axis": "at 46° to its shortest bond (to Co)", "isotope": "59Co", "quadrupole_coupling_size_MHz": 6.06, "highest_NQR_line_MHz": 1.25}, "Co6": {"Vzz_1e21_V_per_m2": -1.67, "asymmetry": 0.58, "Vzz_axis": "at 16° to its shortest bond (to Co)", "isotope": "59Co", "quadrupole_coupling_size_MHz": 16.9, "highest_NQR_line_MHz": 3.5}}}, "structure": {"cell": {"a": 5.633, "b": 7.957, "c": 7.968}, "sites": [["Mn", "2a", 0, 0, 0], ["Fe", "2b", 0.5, 0, 0], ["Co", "2c", 0.5, 0, 0.5], ["Co", "2d", 0, 0, 0.5], ["Co", "4e", 0.25, 0.25, 0], ["Co", "4f", 0.25, 0.25, 0.5], ["Co", "8n", 0, 0.2489, 0.251], ["Co", "8o", 0.2532, 0, 0.2528]], "relaxed_in": "r²SCAN", "starting_structure": "a calculated one from the Alexandria database"}, "ground_state": {"method": "r²SCAN", "program": "dft", "energy_above_hull_meV_per_atom": 2, "magnetic_order": "ferromagnetic"}, "notes_on_the_results": {"notes": ["At Co1, a coarser mesh of k-points changes the gradient by 16%.", "At Co2, a coarser mesh of k-points changes the gradient by 9%.", "At Co4, a coarser mesh of k-points changes the gradient by 16%.", "At Co5, a coarser mesh of k-points changes the gradient by 10%.", "At Co6, a coarser mesh of k-points changes the gradient by 6%.", "By Löwdin's projections, Co3's d orbitals hold 7.76 electrons, and dxy + dx²−y² − (dxz + dyz)/2 − dz² is −0.11, with z along the axis of Vzz; Co5's d orbitals hold 7.71 electrons, and dxy + dx²−y² − (dxz + dyz)/2 − dz² is −0.01, with z along the axis of Vzz; Co6's d orbitals hold 7.74 electrons, and dxy + dx²−y² − (dxz + dyz)/2 − dz² is −0.06, with z along the axis of Vzz. These counts move charge from anions to cations, so they compare only between sites with like neighbours, and to about 0.03 electron. A positive imbalance makes Vzz more positive, but uneven p orbitals, which aren't counted, often outweigh it.", "At Mn and Fe, a coarser mesh of k-points may change the gradient by up to a quarter, or by 0.04 × 10²¹ V/m² where it is small.", "Where the asymmetry is near 1, Vzz's sign and axis say little.", "The remaining notes are on the crystal's structure and ground state.", "The crystal's relaxation moved far from the starting structure.", "The crystal's relaxation began in space group Amm2 with 16 atoms in the primitive cell, and ended within 0.03 Å of the higher symmetry of space group Cmmm."]}, "run_times": {"this_property": ["r²SCAN single point with electric field gradients, 2 runs (16 atoms, spin-polarised): 87 s (500 k-points) and 2.1 min (1,080 k-points) on 16 vCPUs (AMD EPYC).", "r²SCAN single point (16 atoms, 1,152 k-points, spin-polarised): 3.1 min on 16 vCPUs (AMD EPYC).", "Together these used 1.8 vCPU-hours."]}}